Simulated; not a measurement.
{"series": "Knocking W, kicked with one shared ligand, off bare W(110), along the normal, after a modification (18 in the cell, or 21.2 per nm²)", "what_changes": "the modifier, and with it the site", "about": "These values are gathered from the members' own records, and the series may have further members that aren't given here. A pair of members is compared in the methods that have both. The methods disagree on it if two put it in opposite orders, each by more than any stated margin, and it's otherwise too close to tell if one is within that margin. Signs are counted likewise. A percentage is null where the mean size is within the margin. Agreement between methods doesn't show that they're right.", "quantities": [{"quantity": "the frozen removal energy, in eV", "methods_and_checks": ["In VASP, on few k-points. The energy to take the kicked atoms far away with every atom frozen, theirs and the slab's, as single points on the r²SCAN structure. The slab and the free atoms are each neutral, and each the lowest that a few starting spins led to. The other methods start from r²SCAN's electronic states, and only rVV10 has long-range dispersion. Nothing relaxes, so it's more than a desorption energy. It can't be measured."], "members": [{"member": "added F: WF from atom 46, with 11 bonds to F and W", "note": "Its own record lists doubts.", "r²SCAN": 9.31, "r²SCAN+rVV10": 9.87, "PBEsol": 10.46, "RPBE": 7.99}, {"member": "added H: WH from atom 38, with 14 bonds to H and W", "r²SCAN": 11.44, "r²SCAN+rVV10": 11.87, "PBEsol": 12.69, "RPBE": 10.45}, {"member": "added O: WO from atom 55, with 15 bonds to O and W", "note": "Its own record lists doubts.", "r²SCAN": 13.51, "r²SCAN+rVV10": 14.08, "PBEsol": 14.27, "RPBE": 11.41}], "agreement": {"margin": 0.1, "all methods": {"on_each_member's_sign": {"agree": 3, "disagree": 0}, "on_each_pair's_order": {"agree": 3, "disagree": 0}}, "r²SCAN+rVV10 against r²SCAN": {"on_each_member's_sign": {"agree": 3, "disagree": 0}, "on_each_pair's_order": {"agree": 3, "disagree": 0}, "mean_difference": 0.52, "mean_absolute_difference_as_percent_of_the_mean_size": 4.6, "mean_absolute_difference_in_changes_between_members_as_percent_of_their_mean_size": 3.3}, "PBEsol against r²SCAN": {"on_each_member's_sign": {"agree": 3, "disagree": 0}, "on_each_pair's_order": {"agree": 3, "disagree": 0}, "mean_difference": 1.05, "mean_absolute_difference_as_percent_of_the_mean_size": 9.2, "mean_absolute_difference_in_changes_between_members_as_percent_of_their_mean_size": 11.7}, "RPBE against r²SCAN": {"on_each_member's_sign": {"agree": 3, "disagree": 0}, "on_each_pair's_order": {"agree": 3, "disagree": 0}, "mean_difference": -1.47, "mean_absolute_difference_as_percent_of_the_mean_size": 12.9, "mean_absolute_difference_in_changes_between_members_as_percent_of_their_mean_size": 26.4}}}]}